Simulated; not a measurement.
{"fragment": "NH2CH2CH2N", "formula": "C2H6N2", "face": "NiAl(110)", "about": "Part of a network of reactions for the thermal atomic layer deposition of NiAl on itself. The slab was cut from the crystal at rev-vdW-DF2's lattice (a = 2.881 Å), and is 6.2 Å thick, with its lowest 50% of atoms held and Al and Ni outermost. In rev-vdW-DF2 it had the lowest surface energy of 8 endings of 5 low-index faces that aren't polar, each in its smallest cell, at chemical potentials midway between those of the film's equilibria with its two neighbouring solids. In rev-vdW-DF2's tests of this slab with Cl, CO and an adatom, a finer k-mesh than the energies' moved an energy of adsorption by up to 0.02 eV (1.2%), a wider cell (where the site was the same) by 0.01 eV (1.1%), and more held layers by 0.04 eV (2.9%), where the percentages are of those energies' mean size.", "method": "Plane-wave PAW DFT. rev-vdW-DF2 made the structures and vibrations, from starts that learned potentials proposed, and r²SCAN+rVV10, optB88-vdW and RPBE are single points on those structures. optB88-vdW is close kin to rev-vdW-DF2, so their agreement shows little, and RPBE has no dispersion, so it binds large fragments too weakly. A star marks what is adsorbed. Each fragment is alone in its cell on a clean face, where a film that grows is crowded and rough. Energies are electronic, with no zero-point energy unless they say so. The slab is Al32Ni32, with its lowest 32 atoms held, in a cell of 0.94 nm² by 22.5 Å, with a dipole correction. Its k-mesh is 2×2 shifted for structures and 3×3 for energies, which are extrapolated from a Gaussian smearing of 0.2 eV. Each energy had a search for lower electronic states. rev-vdW-DF2's also tested for a magnet, and the other methods have spin only where it found one. Free molecules and solids were relaxed in rev-vdW-DF2 too, in cells and meshes of their own, and each method has one cutoff for them and the slab. Atoms count as bonded within 1.22 times the sum of their covalent radii plus 0.1 Å, and hollows of different stacking aren't told apart. Wavenumbers are with the slab held still, so by the reduced mass the stretch of a bond to one of its atoms is too low, by up to about half where that atom is much the lighter.", "search": "The learned potential PET-MAD relaxed 112 starts, which were made by docking it at random sites. It then tried 64 changes to the lowest. Another learned potential relaxed 144 more starts. DFT relaxed 5 of the proposed structures.", "known_errors": ["Against 9 binding energies of H, O and small molecules on Ru, Rh and Ir, derived from measurements, the mean absolute error was 0.33 eV (29% of the mean size) in rev-vdW-DF2, 0.49 (43%) in r²SCAN+rVV10, 0.33 (29%) in optB88-vdW and 0.29 (25%) in RPBE. In rev-vdW-DF2, all of them were too strong. RPBE's error is mostly that of NH₃ and two alkanes, which it binds too weakly or not at all. In rev-vdW-DF2, 7 differences between them of over 0.2 eV (0.61 on average) were 25% off, and 100% had the right sign. So rev-vdW-DF2 missed our pass mark (0.2 eV and 25%, with differences under 50% off and 85% right in sign). Trends between faces are barely tested. No measured case had a halogen, a precursor or a large ligand, or was on Mo or a compound.", "A random 75 early fragments were searched again, about three times as hard and from another seed. In rev-vdW-DF2 that found a state over 0.1 eV lower (3% of a mean formation energy) in 6 of them, by at most 0.8 eV. The larger ones among them had had about 50 to 65 starts on PET-MAD, where later ones have 112."], "first_starts_that_became_something_else_on_PET-MAD": {"NH2CH2CHN* + H*": 4, "NHCH2CH2NH*": 3, "NH2CH2CN* + 2 H*": 2}, "formation_energy_eV": {"reaction": "2 NH3(g) + 2 CH4(g) → NH2CH2CH2N* + 4 H2(g)", "rev-vdW-DF2": 1.2, "r²SCAN+rVV10": 1.35, "optB88-vdW": 1.11, "RPBE": 2.79, "range": "1.68 eV, 104% of their mean size (0.24 eV without RPBE)", "signs": "agree"}, "in_rev-vdW-DF2": {"bonded": "N to 2 Al and 2 Ni; N to 1 Al", "bonds_to_the_slab_Å": {"N1–Al(s)": [1.96, 2.2], "N1–Ni(s)": [2.01, 2.01], "N8–Al(s)": [2.06]}, "own_bonds_Å": {"N1–C2": 1.48, "C2–C5": 1.52, "C5–N8": 1.49}, "bader_charge_e": -1.32, "bader_charges_e": {"N1": -1.54, "C2": 0.32, "C5": 0.3, "N8": -1.18}, "work_function_eV": {"clean": 4.89, "with_it": 3.64}, "d_band_centre_of_the_bonded_atoms_when_clean_eV": -1.53, "largest_move_of_a_slab_atom_Å": 0.3, "poses_and_their_eV_above_it_on_the_structures_mesh": [["N to 2 Al and 2 Ni; N to 1 Al", 0.0], ["N to 2 Al and 1 Ni; N to 1 Al", 0.0], ["N to 2 Al and 1 Ni; N to 1 Al", 0.07], ["N to 1 Al and 2 Ni; N to 1 Al", 0.19], ["N to 2 Al and 1 Ni; N to 1 Ni", 0.2]], "structure_Å": "N1 0.00 0.00 0.89; C2 0.02 0.00 2.37; H3 0.69 0.79 2.73; H4 0.40 -0.96 2.76; C5 -1.38 0.21 2.93; H6 -1.36 0.38 4.02; H7 -2.01 -0.67 2.71; N8 -1.99 1.36 2.21; H9 -1.59 2.26 2.52; H10 -3.01 1.43 2.36; Al(s) 1.43 -1.00 0.00; Al(s) -1.69 1.21 0.18; Ni(s) -1.19 -1.27 -0.10; Ni(s) 0.81 1.56 -0.10"}, "run_times": ["a search for a fragment's poses with the learned potential PET-MAD (74 atoms): 508 s on 16 vCPUs (Intel Xeon).", "relaxations with a learned potential, and not DFT (74 atoms): 24 s on one shared H100.", "rev-vdW-DF2 relaxation of a slab, 6 runs (64 to 74 atoms): 23 to 109 s each on 16 vCPUs (AMD EPYC, Intel Xeon).", "rev-vdW-DF2 single point on a slab, with a search for lower electronic states, 4 runs (64 to 74 atoms): 11 to 591 s each on 16 vCPUs (AMD EPYC, Intel Xeon).", "r²SCAN+rVV10 single point on a slab, with a search for lower electronic states, 2 runs (64 to 74 atoms): 71 to 97 s each on 16 vCPUs (AMD EPYC).", "optB88-vdW single point on a slab, with a search for lower electronic states, 2 runs (64 to 74 atoms): 18 to 45 s each on 16 vCPUs (AMD EPYC, Intel Xeon).", "RPBE single point on a slab, with a search for lower electronic states, 2 runs (64 to 74 atoms): 17 to 27 s each on 16 vCPUs (AMD EPYC).", "rev-vdW-DF2 force constants of an adsorbate by finite differences in the DFT code, 2 runs (74 atoms): 280 to 326 s each on 16 vCPUs (AMD EPYC)."]}